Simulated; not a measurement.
{"formula": "Sc4GeTe3", "space_group": "I4/mmm", "property": "Bader charges", "method": {"name": "r²SCAN, with Bader's analysis of the density", "program": "our DFT code", "known_error": "In our tests on over 100 crystals, our DFT code's and VASP's mean charges of an element differed by 0.01 e in the median, and by about 0.3 e at most, in perchlorates, where our DFT code's match a calculation with all the electrons."}, "notes": ["Sites are numbered by element in the order of the structure's list, and are given only where an element's atoms differ by 0.05 e or more.", "A Bader charge is not an oxidation state: in a salt it's usually smaller, and in an alloy it also counts how the atoms share the space.", "Our own script averages the atoms' charges, and gives any maximum of the density on a bond between two like atoms of a non-metal or metalloid to those atoms.", "Electrons between the atoms, as in an electride, count as an atom's unless the density has a maximum there.", "The values leave out spin–orbit coupling."], "caution": "The crystal's structure or ground state is in some doubt; see the notes after the results.", "values": {"mean_charges_e": {"Sc": 1.55, "Ge": -1.95, "Te": -1.42}, "charges_of_unlike_sites_e": {"Te1": -1.38, "Te2": -1.45}, "mean_basin_volumes_Å3": {"Sc": 12.4, "Ge": 34.1, "Te": 37.5}}, "structure": {"cell": {"a": 5.779, "c": 11.743}, "sites": [["Sc", "4c", 0, 0.5, 0], ["Sc", "4e", 0, 0, 0.2252], ["Ge", "2a", 0, 0, 0], ["Te", "2b", 0, 0, 0.5], ["Te", "4d", 0, 0.5, 0.25]], "relaxed_in": "r²SCAN", "starting_structure": "a calculated one from the Alexandria database"}, "ground_state": {"method": "r²SCAN", "program": "our DFT code", "energy_above_hull_meV_per_atom": 49, "magnetic_order": "none"}, "notes_on_the_results": {"notes": ["The remaining notes are on the crystal's structure and ground state.", "Another structure of this formula, one from Alexandria in space group Cmmm, lies 34 meV per atom below the crystal."]}, "run_times": {"this_property": ["Our DFT code, r²SCAN single point with Bader charges (8 atoms, 432 k-points): 20 s on 4 vCPUs (AMD EPYC)."]}}